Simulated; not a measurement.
{"series": "CH3N(CH3)NH*, on the clean faces of conductors", "what_changes": "the face", "about": "These values are gathered from the members' own records, and the series may have further members that aren't given here. A pair of members is compared in the methods that have both. The methods disagree on it if two put it in opposite orders, each by more than any stated margin, and it's otherwise too close to tell if one is within that margin. Signs are counted likewise. A percentage is null where the mean size is within the margin. Agreement between methods doesn't show that they're right.", "quantities": [{"quantity": "the energy of 2 CH4(g) + 2 NH3(g) → CH3N(CH3)NH* + 3.5 H2(g), in eV", "methods_and_checks": ["Plane-wave PAW DFT. rev-vdW-DF2 made the structures and vibrations, from starts that learned potentials proposed, and r²SCAN+rVV10, optB88-vdW and RPBE are single points on those structures. optB88-vdW is close kin to rev-vdW-DF2, so their agreement shows little, and RPBE has no dispersion, so it binds large fragments too weakly. A star marks what is adsorbed. Each fragment is alone in its cell on a clean face, where a film that grows is crowded and rough. Energies are electronic, with no zero-point energy unless they say so. Against 9 binding energies of H, O and small molecules on Ru, Rh and Ir, derived from measurements, the mean absolute error was 0.33 eV (29% of the mean size) in rev-vdW-DF2, 0.49 (43%) in r²SCAN+rVV10, 0.33 (29%) in optB88-vdW and 0.29 (25%) in RPBE. In rev-vdW-DF2, all of them were too strong. RPBE's error is mostly that of NH₃ and two alkanes, which it binds too weakly or not at all. In rev-vdW-DF2, 7 differences between them of over 0.2 eV (0.61 on average) were 25% off, and 100% had the right sign. So rev-vdW-DF2 missed our pass mark (0.2 eV and 25%, with differences under 50% off and 85% right in sign). Trends between faces are barely tested. No measured case had a halogen, a precursor or a large ligand, or was on Mo or a compound."], "members": [{"member": "HfN(100)", "rev-vdW-DF2": 1.49, "r²SCAN+rVV10": 1.55, "optB88-vdW": 1.27, "RPBE": 2.97}, {"member": "Pt(111)", "rev-vdW-DF2": 2.1, "r²SCAN+rVV10": 2.09, "optB88-vdW": 2.11, "RPBE": 4.04}, {"member": "TiN(100)", "rev-vdW-DF2": 2.29, "r²SCAN+rVV10": 2.44, "optB88-vdW": 2.1, "RPBE": 3.81}, {"member": "ε-TaN(10-11)", "rev-vdW-DF2": 0.86, "r²SCAN+rVV10": 0.97, "optB88-vdW": 0.75, "RPBE": 2.68}], "agreement": {"margin": 0.05, "all methods but RPBE": {"on_each_member's_sign": {"agree": 4, "disagree": 0}, "on_each_pair's_order": {"agree": 5, "disagree": 0, "too_close_to_tell": 1}}, "all methods": {"on_each_member's_sign": {"agree": 4, "disagree": 0}, "on_each_pair's_order": {"agree": 5, "disagree": 1}}, "r²SCAN+rVV10 against rev-vdW-DF2": {"on_each_member's_sign": {"agree": 4, "disagree": 0}, "on_each_pair's_order": {"agree": 6, "disagree": 0}, "mean_difference": 0.0775, "mean_absolute_difference_as_percent_of_the_mean_size": 4.9, "mean_absolute_difference_in_changes_between_members_as_percent_of_their_mean_size": 10.8}, "optB88-vdW against rev-vdW-DF2": {"on_each_member's_sign": {"agree": 4, "disagree": 0}, "on_each_pair's_order": {"agree": 5, "disagree": 0, "too_close_to_tell": 1}, "mean_difference": -0.128, "mean_absolute_difference_as_percent_of_the_mean_size": 7.9, "mean_absolute_difference_in_changes_between_members_as_percent_of_their_mean_size": 15.7}, "RPBE against rev-vdW-DF2": {"on_each_member's_sign": {"agree": 4, "disagree": 0}, "on_each_pair's_order": {"agree": 5, "disagree": 1}, "mean_difference": 1.69, "mean_absolute_difference_as_percent_of_the_mean_size": 100.3, "mean_absolute_difference_in_changes_between_members_as_percent_of_their_mean_size": 34.3}}}]}